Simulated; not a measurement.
{"formula": "Zr2TiNi3PdAs4", "space_group": "Pm", "property": "Bader charges", "method": {"name": "r²SCAN, with Bader's analysis of the density", "program": "our DFT code", "known_error": "In our tests on over 100 crystals, our DFT code's and VASP's mean charges of an element differed by 0.01 e in the median, and by about 0.3 e at most, in perchlorates, where our DFT code's match a calculation with all the electrons."}, "notes": ["Sites are numbered by element in the order of the structure's list, and are given only where an element's atoms differ by 0.05 e or more.", "A Bader charge is not an oxidation state: in a salt it's usually smaller, and in an alloy it also counts how the atoms share the space.", "Our own script averages the atoms' charges, and gives any maximum of the density on a bond between two like atoms of a non-metal or metalloid to those atoms.", "Electrons between the atoms, as in an electride, count as an atom's unless the density has a maximum there."], "values": {"mean_charges_e": {"Zr": 1.62, "Ti": 1.44, "Ni": -0.16, "Pd": -0.61, "As": -0.89}, "charges_of_unlike_sites_e": {"Ni1": -0.11, "Ni2": -0.13, "Ni3": -0.24, "As1": -0.65, "As2": -0.9, "As3": -1.09, "As4": -0.93}, "mean_basin_volumes_Å3": {"Zr": 13.6, "Ti": 10.4, "Ni": 13.2, "Pd": 17.0, "As": 20.5}}, "structure": {"cell": {"a": 6.365, "b": 3.782, "c": 7.312, "beta": 90.59}, "sites": [["Zr", "1a", 0, 0, 0], ["Zr", "1b", 0.0653, 0.5, 0.3744], ["Ti", "1a", 0.5087, 0, 0.8644], ["Ni", "1a", 0.4002, 0, 0.2412], ["Ni", "1a", 0.9034, 0, 0.6246], ["Ni", "1b", 0.6856, 0.5, 0.1226], ["Pd", "1b", 0.1747, 0.5, 0.7456], ["As", "1a", 0.3235, 0, 0.5544], ["As", "1a", 0.7627, 0, 0.3161], ["As", "1b", 0.3131, 0.5, 0.068], ["As", "1b", 0.7669, 0.5, 0.7893]], "relaxed_in": "r²SCAN", "starting_structure": "a calculated one from the Open Quantum Materials Database"}, "ground_state": {"method": "r²SCAN", "program": "our DFT code", "energy_above_hull_meV_per_atom": 43, "magnetic_order": "none"}, "run_times": {"this_property": ["Our DFT code, r²SCAN single point with Bader charges (11 atoms, 500 k-points): 31 s on 16 vCPUs (AMD EPYC)."]}}